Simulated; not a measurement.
{"formula": "PdGa", "space_group": "P2_13", "property": "sound speeds, the Debye temperature, and rough estimates of the thermal conductivity", "method": {"name": "Christoffel's equation for sound, starting from the crystal as relaxed in PBEsol", "program": "dft", "run_in": "PBEsol", "by_quantity": ["Debye temperature, longitudinal speed of sound, transverse speed of sound: PBEsol, from the elastic constants"], "in_general": "The elastic constants, from strained cells in the ground state's own method, give the speeds and the Debye temperature. Cahill's model gives the conductivity of a glass, and Slack's formula a rough one for the crystal, with no scattering calculated and the anharmonicity guessed from Poisson's ratio. In our test on 51 measured crystals, with r²SCAN's elastic constants, Slack's was typically off by a factor of 2.6, either way. The ground state's own program gives the stresses. Our own scripts fit the elastic constants to them, and apply the published formulas."}, "structure": {"cell": {"a": 4.88}, "sites": [["Pd", "4a", 0.3575, 0.3575, 0.3575], ["Ga", "4a", 0.6569, 0.6569, 0.6569]], "relaxed_in": "PBEsol", "starting_structure": "a measured one from the Crystallography Open Database"}, "values": {"longitudinal_sound_speed_of_a_polycrystal_in_km/s": 4.84, "shear_sound_speed_of_a_polycrystal_in_km/s": 2.44, "Debye_mean_of_the_sound_speeds_in_km/s": 2.73, "highest_sound_speed_in_any_direction_in_km/s": 4.89, "lowest_sound_speed_in_any_direction_in_km/s": 2.39, "acoustic_impedance_of_a_polycrystal_in_MRayl": 48.7, "Debye_temperature_from_the_elastic_constants_in_K": 333, "least_lattice_thermal_conductivity_at_300_K_by_Cahill's_model_in_W/(m_K)": 0.83, "lattice_thermal_conductivity_at_300_K_by_Slack's_formula_in_W/(m_K)": null}, "notes_on_the_results": {"notes": ["Sound, from the elastic constants by the DFT code's PBEsol: in a polycrystal 4.84 km/s lengthwise and 2.44 in shear, from a bulk modulus of 156 GPa, a shear modulus of 59.8 GPa and a density of 10.07 g/cm³. Its acoustic impedance is 48.7 MRayl.", "The three waves' speeds in km/s are 4.89, 2.39 and 2.39 along a. Over all directions they range from 2.39 to 4.89.", "Debye temperature: 333 K, from a mean speed of 2.73 km/s, which is over the single crystal's directions and weights the slowest waves most.", "Cahill's model gives 0.83 W/(m K) at 300 K for the conductivity that its lattice would have as a glass, which is roughly the least that it could have.", "In PBEsol it is a metal, whose electrons carry and scatter heat, so Slack's estimate is left out."]}, "run_times": {"this_calculation": ["PBEsol relaxation in a fixed cell for the elastic constants, 2 runs (8 atoms, 14×14×14 k-mesh, 4 steps): 1.7 to 2.2 min each on 16 vCPUs (AMD EPYC)."]}}